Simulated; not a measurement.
{"formula": "Rh2VAl", "space_group": "P4/mmm", "property": "magnetic ordering temperature, exchange couplings and magnons", "method": {"name": "r²SCAN linear response, with a classical Monte Carlo", "program": "The DFT code and UppASD 6.0.2"}, "notes": ["The spins are turned slightly, with all the electrons free to relax, and the energy is mapped on E = −Σ J e·e over pairs of unit vectors, so a positive J favours parallel spins.", "The model leaves out anisotropy, which can hold a collinear order against a small gain.", "The Curie–Weiss temperature is much rougher than an ordering temperature, and can have the wrong sign where couplings compete.", "A coupling's neighbours are the number of such pairs that an atom of its first site has, on average.", "The remaining notes are on the crystal's structure and ground state.", "r²SCAN can give a metal moments that are too large, or that the real one lacks, and can choose the wrong order."], "caution": "Some of these results are doubtful; see the notes after them.", "structure": {"cell": {"a": 2.841, "c": 6.66}, "sites": [["Rh", "2g", 0, 0, 0.2602], ["V", "1c", 0.5, 0.5, 0], ["Al", "1d", 0.5, 0.5, 0.5]], "relaxed_in": "r²SCAN", "starting_structure": "a calculated one from the Alexandria database"}, "values": {"neel_temperature_K": null, "mean_field_temperature_K": null, "curie_weiss_temperature_K": -28, "model_keeps_the_order": false, "magnon_bandwidth_meV": null, "mean_spins_with_what_they_induce_μB": {"V": 1.06}, "chief_couplings": [{"pair": "V–V", "distance_Å": 2.84, "neighbours": 4, "spins": "half opposed", "J_meV": 13.2}, {"pair": "V–V", "distance_Å": 4.02, "neighbours": 2, "spins": "opposed", "J_meV": -5.9}, {"pair": "V–V", "distance_Å": 4.02, "neighbours": 2, "spins": "parallel", "J_meV": -0.6}, {"pair": "V–V", "distance_Å": 5.68, "neighbours": 4, "spins": "opposed", "J_meV": -12.4}, {"pair": "V–V", "distance_Å": 6.35, "neighbours": 8, "spins": "half opposed", "J_meV": {"from": 0.2, "to": 4.7}}, {"pair": "V–V", "distance_Å": 7.24, "neighbours": 4, "spins": "parallel", "J_meV": 0.9}, {"pair": "V–V", "distance_Å": 7.24, "neighbours": 4, "spins": "opposed", "J_meV": 0.4}, {"pair": "V–V", "distance_Å": 8.04, "neighbours": 2, "spins": "parallel", "J_meV": -4.8}, {"pair": "V–V", "distance_Å": 8.04, "neighbours": 2, "spins": "parallel", "J_meV": -0.9}, {"pair": "V–V", "distance_Å": 10.24, "neighbours": 2, "spins": "opposed", "J_meV": -2.0}, {"pair": "V–V", "distance_Å": 10.24, "neighbours": 2, "spins": "parallel", "J_meV": 1.2}, {"pair": "V–V", "distance_Å": 10.24, "neighbours": 4, "spins": "half opposed", "J_meV": -0.3}]}, "ground_state": {"method": "r²SCAN", "program": "dft", "energy_above_hull_meV_per_atom": 23, "magnetic_order": "antiferromagnetic"}, "notes_on_the_results": {"notes": ["In this calculation it is a metal.", "All of one atom's couplings add up to: V +55.8 meV. In such a sum each counts as positive where it favours this order. The model fades them out between 12 and 24 Å, and each sum is of the faded ones, though the chief couplings are given whole. Pairs that the crystal's symmetry relates have different couplings in this order, which no Heisenberg model on a rigid lattice would give. One cause may be that the order strains the cell, so that the pairs' lengths differ from those listed by up to 0.07 Å. The couplings are therefore averaged for all but the magnons, and then add up to: V +42.5 meV. In the model, parallel spins lie 25 meV per spin above this order, with the structure held.", "Cooled in UppASD, the model ends in a spiral or canted state, 2.6 meV per spin below this order. That gain is 10.9% of the cooled state's energy. In that state the V–V pairs at 2.84 Å that are opposed in this order have a mean cosine of +0.22, and the V–V pairs at 2.84 Å that are parallel in this order have a mean cosine of +0.22.", "In a classical Monte Carlo (UppASD) the cooled state orders at 79 K, against 184 K in mean field. Since that state isn't the collinear order that was calculated, neither of its temperatures is given as a value. Couplings from small turns may not hold so far from the calculated order, so they suggest only that turning some spins would lower it. In one direction its order has next to no stiffness, since its layers or chains are hardly coupled or since couplings cancel, and a lone layer or chain of such spins never quite orders. So the Monte Carlo's figure is only an estimate: the temperature at which the order spreads across the finite sample that was simulated, or across one of its layers. Whether and where the real crystal orders would depend on its anisotropy and on quantum fluctuations, which are left out.", "The response is on a k-mesh of 432 points, with a smearing of 0.1 eV.", "A metal's distant couplings converge slowly. In our test on 142 metals of up to 16 atoms, by the force theorem, a k-mesh 1.5 times as fine, with the couplings faded out by 36 Å, changed the mean-field temperature by a median 1%. It changed those stiffnesses and magnon speeds that we would give as values by a median 3%, and one in ten by over 14%, and it reversed the order's stability against small turns in 9 of the metals.", "The remaining notes are on the crystal's structure and ground state.", "A non-collinear magnetic order, of which none was calculated, is likely to be lower.", "In its magnetic order, a distortion shifts atoms by up to 0.04 Å, which is averaged out in the structure that is given."]}, "run_times": {"this_property": ["r²SCAN single point (16 atoms, 72 k-points, spin-polarised, light settings): 13 s on 4 vCPUs (AMD EPYC).", "r²SCAN single point with exchange couplings (16 atoms, 432 k-points, spin-polarised): 20 min on 16 vCPUs (Intel Xeon).", "UppASD, classical Heisenberg Monte Carlo temperature scan with the model's ground state and spin waves (4 spins and 2,164 couplings per cell, supercells of some thousands of spins): 14 min on 2 vCPUs (AMD EPYC).", "Together these used 5.7 vCPU-hours."]}}